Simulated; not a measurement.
{"formula": "CrNiAl12", "space_group": "Amm2", "property": "electric field gradients and quadrupole couplings", "method": {"name": "r²SCAN", "program": "our DFT code", "known_error": "In our tests on 74 crystals, none a known magnet or with a U, 83 quadrupole couplings lay typically 10% from the measured ones, but small ones can be far off, and in four salts with nearly degenerate d orbitals Fe's Mössbauer splittings were mostly 1.6 to 3 times too large."}, "notes": ["The gradients are for atoms at rest. Vzz is the tensor's principal value of largest size. A coupling is the size of eQVzz/h, for the isotope's tabulated quadrupole moment Q (Stone, IAEA, INDC(NDS)-0833, 2021). A site's number counts its element's sites in the structure's order.", "The gradient at Ni is less sure than the known error says. In our repeats of gradients over 0.3 × 10²¹ V/m² that passed our other checks, our DFT code's and VASP's sizes differed by over a quarter at 17 of 48 sites of Ni and 12 of 44 of Ir, against 4% of all others.", "The gradients are those of the magnetic state, whose order, uneven filling of the orbitals or slight distortion can give a site a gradient or an asymmetry that the structure's symmetry forbids. Where it makes a site's atoms differ, the largest is given. An NQR line leaves out the hyperfine field of that order, which would split it.", "The remaining notes are on the crystal's structure and ground state.", "r²SCAN puts the magnetic metals Cr, Fe and Co too low in energy beside many of their compounds, so one that has been made can seem unstable, most of all where that element is among its competing phases.", "r²SCAN can give a metal moments that are too large, or that the real one lacks, and can choose the wrong order."], "caution": "Some of these results are doubtful; see the notes after them.", "structure": {"cell": {"a": 8.699, "b": 7.457, "c": 6.53}, "sites": [["Cr", "2a", 0, 0, 0], ["Ni", "2b", 0.5, 0, 0.0673], ["Al", "4c", 0.1513, 0, 0.6802], ["Al", "4c", 0.3467, 0, 0.3856], ["Al", "4d", 0, 0.181, 0.3284], ["Al", "4e", 0.5, 0.1827, 0.7389], ["Al", "8f", 0.2526, 0.1781, 0.0285]], "relaxed_in": "r²SCAN", "starting_structure": "a calculated one, made by putting other elements into a structure from the Materials Project or the Crystallography Open Database and relaxing it with the learned potential PET-OMat"}, "values": {"sites": {"Cr": {"Vzz_1e21_V_per_m2": -1.62, "asymmetry": 0.06, "isotope": "53Cr", "quadrupole_coupling_size_MHz": 5.89, "highest_NQR_line_MHz": 2.94}, "Ni": {"Vzz_1e21_V_per_m2": -1.42, "asymmetry": 0.26, "isotope": "61Ni", "quadrupole_coupling_size_MHz": 5.55, "highest_NQR_line_MHz": 2.81}, "Al1": {"Vzz_1e21_V_per_m2": -3.22, "asymmetry": 0.08, "Vzz_axis": "towards a neighbouring Cr", "isotope": "27Al", "quadrupole_coupling_size_MHz": 11.4, "highest_NQR_line_MHz": 3.42}, "Al2": {"Vzz_1e21_V_per_m2": 1.93, "asymmetry": 0.75, "Vzz_axis": "at 81° to its shortest bond (to Ni)", "isotope": "27Al", "quadrupole_coupling_size_MHz": 6.85, "highest_NQR_line_MHz": 1.89}, "Al3": {"Vzz_1e21_V_per_m2": -4.22, "asymmetry": 0.36, "Vzz_axis": "at 16° to its shortest bond (to Cr)", "isotope": "27Al", "quadrupole_coupling_size_MHz": 15.0, "highest_NQR_line_MHz": 4.38}, "Al4": {"Vzz_1e21_V_per_m2": -1.6, "asymmetry": 0.18, "Vzz_axis": "at 16° to its shortest bond (to Ni)", "isotope": "27Al", "quadrupole_coupling_size_MHz": 5.68, "highest_NQR_line_MHz": 1.69}, "Al5": {"Vzz_1e21_V_per_m2": 2.19, "asymmetry": 0.81, "Vzz_axis": "along c", "isotope": "27Al", "quadrupole_coupling_size_MHz": 7.78, "highest_NQR_line_MHz": 2.12}}}, "ground_state": {"method": "r²SCAN", "program": "our DFT code", "energy_above_hull_meV_per_atom": 56, "magnetic_order": "antiferromagnetic"}, "notes_on_the_results": {"notes": ["By Löwdin's projections, Al1's p orbital along the axis of Vzz holds 0.78 electrons, and the two across it 0.65 each on average; Al3's p orbital along the axis of Vzz holds 0.81 electrons, and the two across it 0.59 each on average; Al5's p orbital along the axis of Vzz holds 0.67 electrons, and the two across it 0.77 each on average. These counts move charge from anions to cations, so they compare only between sites with like neighbours, and to about 0.03 electron. In our tests such counts followed large changes of a gradient, but not always those of about 10%.", "At Cr and Ni, a coarser mesh of k-points may change the gradient by up to a quarter, or by 0.04 × 10²¹ V/m² where it is small.", "Where the asymmetry is near 1, Vzz's sign and axis say little."]}, "run_times": {"this_property": ["Our DFT code, r²SCAN single point with electric field gradients, 2 runs (28 atoms, spin-polarised): 35 s (144 k-points) and 47 s (240 k-points) on 16 vCPUs (AMD EPYC).", "Our DFT code, r²SCAN single point (28 atoms, 240 k-points, spin-polarised): 63 s on 16 vCPUs (AMD EPYC).", "Together these used 39 vCPU-minutes."]}}